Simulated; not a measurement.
{"material": "amorphous SiO₂/largely crystalline HfO₂ with an oxide layer of 75% Ti and 25% Y", "family": "dipole layers between amorphous silica and largely crystalline hafnia", "design": {"dopant": "Ti", "codopant": "Y", "share": 25}, "added_cations_1e14_per_cm2": {"Ti": 5.44, "Y": 1.81}, "method": "Learned potentials made this structure. NEP89 quenched the two films, and PET-MAD relaxed them, and then, with every mass set to 25 u, melted the middle of the stack at 5000 K, held it at 3200 K for 4.5 ps, cooled it to 1400 K in 9 ps and then to 100 K, and relaxed it. r²SCAN at 500 eV (PAW, Γ point, dipole correction) then relaxed it for up to 12 steps, towards 0.12 eV/Å. Atoms tagged 0 stayed where the potentials put them, and those tagged 2 moved as one body. The undoped stacks' and crystalline oxides' values were calculated beforehand in the DFT code, with the same PAW files. A threshold shift is the vacuum step of a blank, which is the same stack with a layer of HfO₂, less this stack's.", "check_against_measurements": "This method missed its check: for six elements, differences between mean shifts were 0.32 V off, where 0.25 was allowed and predicting no change gives 0.44. That supports a large change's direction, and not its size. The other quantities are unchecked. Measured with Ti alone, in other stacks: about +0.25 V for 1 nm of its oxide (Maeng et al., Applied Physics Letters 96, 082905, 2010). Measured with Y alone, in other stacks: −0.14 V for 0.1 nm of its oxide, and −0.22 V for 0.7 nm (Zheng et al., IEEE Transactions on Electron Devices, 2022).", "limits": "There is no silicon channel, gate metal or fixed charge, and the layer was put at the interface by hand. The potentials have no explicit long-range electrostatics. PET-MAD's energies favour large dipoles more than r²SCAN's do, so it probably exaggerates differences between layers. The slab's free faces can set its gap. The melt's height is fixed by an assumed volume for each oxide, which the added thickness mostly repeats.", "note": "This is one small glass. Its step scatters from glass to glass by 0.6 to 1.2 V, depending on the layer, so only the mean of many is a prediction. A state's shares are as the DFT code divides it among the atoms, and another division would give other shares.", "zero_of_the_shifts": "The blank only adds HfO₂ to HfO₂, which should shift nothing, yet its vacuum step lies 0.26 ± 0.05 V from that of the stack with no layer, for an unknown cause. So the zero of these shifts is unsure by about that much, and those from the blank were mostly more negative than the measured ones. This layer's mean shift is negative from the blank and positive from the stack with no layer, so the calculation doesn't show which way it moves a threshold.", "threshold_shift_of_all_cells_V": {"mean": -0.105, "standard_error": 0.063, "cells": 127, "mean_from_the_stack_with_no_layer": 0.158}, "r2SCAN": {"vacuum_step_hafnia_less_silica_eV": 0.632, "slab_gap_eV": 3.041, "highest_filled_state_shares": {"O": 0.95, "Si": 0.0, "Hf": 0.05, "Ti": 0.0, "Y": 0.0}, "lowest_empty_state_shares": {"O": 0.21, "Si": 0.0, "Hf": 0.05, "Ti": 0.73, "Y": 0.0}, "threshold_shift_V": -1.399, "largest_force_left_eV_per_angstrom": 0.081, "dopants": {"Ti": {"effective_coordination_number": 4.2, "oxygen_bond_angstrom": 1.854, "share_of_its_oxygens_on_Si": 0.09, "share_of_its_oxygens_on_Hf": 0.73}, "Y": {"effective_coordination_number": 5.32, "oxygen_bond_angstrom": 2.268, "share_of_its_oxygens_on_Si": 0.27, "share_of_its_oxygens_on_Hf": 0.55}}, "Si_O_Si_bridges": 45, "oxygens_on_one_Si": 5, "O_O_bonds": 0}, "structure_from_the_learned_potentials": {"cell_angstrom": [10.5, 10.5, 29.0], "elements": "O Si Si O O Si Si O O Si O O O O O O Si Si O O O O O Si O O O O O Si O O Si Si Si O O O O O Si O Si O O Si O Si O O O O O O Si Si Si O Si O Si O O O O O Si Si Si O O O O O Hf O O O O O Hf O Hf O Hf O O O O Hf O O O O O Hf O Hf Hf O Hf O O Hf Hf O O O O Hf O O Hf O O Hf Hf O Hf Hf O Hf Hf O O O Hf O O O O Hf O Hf O O Hf Hf O O O O O O Ti O O O Ti O O O O O Y Ti Ti O O O O Ti Y O O Ti O", "tags": "10001001011011011111001100001111101001110010110010011001110010110010011122221221212122121122222112222121121211221221121211111121211221122211111111111111111111111111111", "positions_angstrom": [[5.213, 4.794, 11.537], [0.858, 0.258, 6.53], [0.683, 7.931, 6.182], [0.767, 7.976, 7.813], [5.723, 2.387, 12.707], [5.648, 7.048, 6.437], [1.409, 3.101, 6.596], [7.136, 5.799, 13.092], [6.904, 7.275, 5.385], [1.987, 1.96, 12.173], [0.288, 9.317, 12.097], [8.52, 2.298, 8.058], [4.0, 0.423, 14.157], [5.92, 10.323, 11.71], [2.857, 6.079, 7.902], [2.406, 0.441, 11.857], [3.01, 6.824, 12.474], [6.017, 1.389, 11.356], [0.883, 5.093, 9.55], [1.977, 8.993, 10.098], [10.346, 3.455, 6.337], [1.143, 9.414, 5.648], [0.744, 2.027, 13.231], [9.607, 9.879, 11.128], [4.306, 6.373, 5.781], [8.108, 4.556, 6.836], [7.948, 8.412, 7.469], [8.141, 2.042, 5.585], [8.212, 9.166, 11.478], [7.992, 2.858, 9.483], [0.58, 4.462, 15.271], [9.295, 3.681, 10.038], [5.862, 6.186, 12.268], [8.178, 8.204, 5.849], [6.674, 9.012, 11.027], [1.36, 10.481, 8.053], [1.685, 6.778, 5.655], [4.804, 2.17, 10.538], [6.435, 9.36, 9.467], [2.637, 8.396, 12.623], [8.206, 0.493, 6.138], [6.148, 6.028, 7.585], [9.644, 1.874, 12.636], [6.993, 0.261, 7.233], [2.134, 5.799, 13.348], [1.849, 9.426, 11.68], [1.627, 2.932, 8.182], [8.802, 3.104, 6.662], [9.963, 9.446, 9.599], [5.395, 8.51, 7.166], [6.852, 3.969, 9.088], [1.33, 2.58, 10.812], [4.518, 6.688, 13.03], [9.749, 0.4, 6.653], [2.838, 5.842, 6.308], [4.655, 3.302, 11.726], [9.616, 5.28, 10.124], [9.771, 5.969, 11.511], [6.639, 9.308, 7.902], [1.596, 1.596, 5.962], [1.672, 3.534, 9.623], [2.412, 4.269, 6.023], [6.148, 7.503, 11.28], [7.348, 1.772, 10.498], [9.667, 7.594, 5.659], [8.064, 9.692, 5.144], [2.556, 5.764, 9.478], [0.899, 9.18, 8.904], [7.376, 5.182, 8.154], [8.589, 5.936, 9.021], [3.167, 3.885, 18.667], [3.119, 4.262, 9.795], [4.557, 6.524, 22.045], [4.227, 8.273, 23.856], [3.078, 10.024, 23.43], [7.035, 4.774, 23.81], [6.026, 4.714, 20.243], [9.48, 8.277, 23.853], [7.078, 10.027, 21.85], [2.302, 8.49, 16.107], [0.414, 1.274, 22.324], [3.172, 5.753, 16.385], [5.671, 4.773, 22.331], [6.142, 10.288, 18.062], [3.081, 3.023, 23.428], [1.783, 4.779, 23.806], [1.554, 0.462, 15.482], [7.084, 6.518, 21.848], [3.503, 9.478, 18.581], [1.851, 9.95, 19.695], [4.554, 3.024, 22.037], [4.553, 10.026, 22.045], [9.805, 6.527, 22.04], [1.782, 1.274, 23.796], [9.479, 4.779, 23.856], [7.24, 10.059, 19.789], [6.741, 4.899, 17.888], [8.334, 6.524, 23.433], [5.669, 1.276, 22.335], [9.477, 1.27, 23.852], [8.332, 3.025, 23.438], [2.133, 7.152, 18.678], [1.829, 3.028, 21.844], [7.378, 3.603, 16.43], [4.606, 4.723, 17.589], [7.084, 3.024, 21.852], [4.012, 1.106, 16.562], [9.805, 3.028, 22.048], [6.63, 1.864, 15.459], [6.959, 2.932, 19.604], [9.798, 10.024, 22.035], [7.038, 8.274, 23.802], [0.599, 2.324, 15.794], [1.829, 10.021, 21.843], [1.833, 6.523, 21.843], [1.697, 3.038, 19.591], [4.507, 0.964, 18.538], [4.223, 1.278, 23.856], [9.672, 1.061, 18.558], [3.081, 6.523, 23.431], [2.938, 1.287, 19.69], [4.664, 2.176, 14.939], [0.214, 6.624, 19.418], [5.526, 2.711, 18.156], [8.893, 0.754, 13.542], [5.793, 1.215, 20.188], [0.42, 4.778, 22.329], [2.75, 3.111, 15.192], [1.786, 8.276, 23.8], [7.4, 9.794, 15.421], [0.493, 8.412, 20.265], [8.332, 10.023, 23.432], [7.035, 1.278, 23.811], [6.743, 6.46, 19.415], [0.503, 1.263, 20.166], [4.225, 4.77, 23.851], [0.418, 8.278, 22.325], [5.667, 8.275, 22.332], [10.385, 7.097, 17.481], [0.772, 10.19, 18.131], [8.284, 1.353, 20.052], [8.299, 2.71, 18.02], [5.319, 3.991, 15.772], [6.234, 8.296, 20.168], [2.278, 4.903, 15.038], [2.87, 6.597, 10.796], [9.646, 0.629, 16.406], [7.21, 7.57, 17.388], [8.239, 0.92, 15.208], [8.752, 9.76, 18.611], [3.232, 2.991, 12.506], [9.724, 1.005, 11.232], [4.713, 8.838, 16.183], [4.81, 6.633, 18.279], [9.155, 5.269, 13.577], [3.232, 10.141, 15.578], [3.349, 7.705, 17.591], [8.341, 5.198, 15.716], [0.701, 2.54, 17.774], [9.03, 3.32, 12.657], [0.613, 4.716, 20.102], [8.749, 6.718, 16.68], [0.238, 9.095, 16.311], [9.087, 2.729, 15.398], [8.703, 6.312, 19.278], [6.397, 9.06, 16.694], [9.265, 7.634, 15.286]]}, "structure_after_r2SCAN": {"cell_angstrom": [10.5, 10.5, 29.0], "elements": "O Si Si O O Si Si O O Si O O O O O O Si Si O O O O O Si O O O O O Si O O Si Si Si O O O O O Si O Si O O Si O Si O O O O O O Si Si Si O Si O Si O O O O O Si Si Si O O O O O Hf O O O O O Hf O Hf O Hf O O O O Hf O O O O O Hf O Hf Hf O Hf O O Hf Hf O O O O Hf O O Hf O O Hf Hf O Hf Hf O Hf Hf O O O Hf O O O O Hf O Hf O O Hf Hf O O O O O O Ti O O O Ti O O O O O Y Ti Ti O O O O Ti Y O O Ti O", "tags": "10001001011011011111001100001111101001110010110010011001110010110010011122221221212122121122222112222121121211221221121211111121211221122211111111111111111111111111111", "positions_angstrom": [[5.146, 4.813, 11.519], [0.858, 0.258, 6.53], [0.683, 7.931, 6.182], [0.767, 7.976, 7.813], [5.698, 2.404, 12.654], [5.648, 7.048, 6.437], [1.409, 3.101, 6.596], [7.098, 5.797, 13.038], [6.904, 7.275, 5.385], [1.937, 1.958, 12.153], [0.244, 9.341, 12.07], [8.52, 2.298, 8.058], [3.86, 0.389, 14.043], [5.872, 10.344, 11.675], [2.857, 6.079, 7.902], [2.358, 0.453, 11.786], [2.976, 6.831, 12.454], [5.985, 1.409, 11.321], [0.883, 5.119, 9.534], [1.962, 8.978, 10.095], [10.346, 3.455, 6.337], [1.143, 9.414, 5.648], [0.666, 1.996, 13.177], [9.574, 9.9, 11.087], [4.306, 6.373, 5.781], [8.108, 4.556, 6.836], [7.948, 8.412, 7.469], [8.141, 2.042, 5.585], [8.174, 9.192, 11.424], [7.998, 2.866, 9.484], [0.423, 4.436, 15.135], [9.311, 3.703, 9.984], [5.813, 6.2, 12.254], [8.178, 8.204, 5.849], [6.628, 9.028, 11.02], [1.36, 10.481, 8.053], [1.685, 6.778, 5.655], [4.776, 2.188, 10.491], [6.402, 9.365, 9.452], [2.584, 8.399, 12.612], [8.206, 0.493, 6.138], [6.148, 6.028, 7.585], [9.575, 1.898, 12.54], [6.993, 0.261, 7.233], [2.075, 5.778, 13.253], [1.81, 9.433, 11.667], [1.627, 2.932, 8.182], [8.802, 3.104, 6.662], [9.951, 9.436, 9.57], [5.395, 8.51, 7.166], [6.852, 3.969, 9.088], [1.301, 2.61, 10.799], [4.478, 6.705, 13.026], [9.749, 0.4, 6.653], [2.838, 5.842, 6.308], [4.616, 3.312, 11.69], [9.609, 5.302, 10.116], [9.769, 6.006, 11.487], [6.639, 9.308, 7.902], [1.596, 1.596, 5.962], [1.652, 3.557, 9.615], [2.412, 4.269, 6.023], [6.092, 7.528, 11.269], [7.33, 1.775, 10.472], [9.667, 7.594, 5.659], [8.064, 9.692, 5.144], [2.56, 5.773, 9.478], [0.899, 9.18, 8.904], [7.376, 5.182, 8.154], [8.578, 5.95, 9.006], [2.972, 3.853, 18.568], [3.108, 4.265, 9.788], [4.362, 6.448, 21.897], [4.031, 8.197, 23.708], [2.883, 9.948, 23.282], [6.84, 4.698, 23.662], [5.819, 4.635, 20.081], [9.284, 8.201, 23.706], [6.883, 9.951, 21.703], [2.141, 8.43, 15.982], [0.219, 1.198, 22.176], [3.02, 5.674, 16.274], [5.476, 4.697, 22.184], [5.957, 10.205, 17.925], [2.886, 2.947, 23.28], [1.588, 4.703, 23.658], [1.414, 0.402, 15.354], [6.889, 6.442, 21.701], [3.309, 9.401, 18.456], [1.648, 9.906, 19.568], [4.359, 2.948, 21.889], [4.357, 9.95, 21.898], [9.61, 6.451, 21.893], [1.587, 1.198, 23.648], [9.284, 4.703, 23.709], [7.073, 9.983, 19.646], [6.576, 4.836, 17.76], [8.139, 6.448, 23.286], [5.474, 1.2, 22.187], [9.282, 1.194, 23.704], [8.137, 2.949, 23.291], [1.964, 7.026, 18.522], [1.634, 2.952, 21.696], [7.209, 3.545, 16.32], [4.443, 4.656, 17.518], [6.889, 2.948, 21.704], [3.837, 1.032, 16.454], [9.61, 2.952, 21.9], [6.467, 1.783, 15.361], [6.778, 2.855, 19.485], [9.603, 9.948, 21.887], [6.842, 8.198, 23.654], [0.446, 2.27, 15.682], [1.634, 9.945, 21.695], [1.638, 6.447, 21.696], [1.516, 2.977, 19.476], [4.335, 0.886, 18.429], [4.028, 1.202, 23.708], [9.491, 0.996, 18.412], [2.886, 6.447, 23.284], [2.756, 1.227, 19.542], [4.501, 2.112, 14.883], [0.044, 6.552, 19.29], [5.33, 2.65, 18.038], [8.747, 0.776, 13.37], [5.621, 1.126, 20.043], [0.224, 4.702, 22.181], [2.56, 3.038, 15.114], [1.59, 8.2, 23.653], [7.321, 9.732, 15.304], [0.314, 8.343, 20.105], [8.137, 9.947, 23.284], [6.84, 1.202, 23.663], [6.579, 6.39, 19.302], [0.318, 1.183, 20.014], [4.03, 4.694, 23.703], [0.223, 8.202, 22.178], [5.472, 8.199, 22.184], [10.202, 7.073, 17.36], [0.592, 10.132, 17.984], [8.114, 1.27, 19.909], [8.111, 2.636, 17.888], [5.144, 3.927, 15.672], [6.065, 8.23, 20.009], [2.145, 4.837, 14.94], [2.896, 6.63, 10.766], [9.522, 0.6, 16.231], [7.04, 7.502, 17.228], [8.098, 0.891, 15.062], [8.555, 9.703, 18.405], [3.201, 2.975, 12.485], [9.715, 1.027, 11.131], [4.571, 8.776, 16.027], [4.646, 6.577, 18.159], [9.131, 5.302, 13.587], [3.07, 10.067, 15.453], [3.191, 7.647, 17.49], [8.213, 5.126, 15.64], [0.526, 2.484, 17.642], [9.026, 3.365, 12.546], [0.41, 4.634, 19.953], [8.59, 6.672, 16.548], [0.069, 9.035, 16.187], [8.916, 2.69, 15.258], [8.532, 6.253, 19.146], [6.252, 9.008, 16.549], [9.163, 7.488, 15.091]]}, "run_times": ["melt and quench of 2 cells with the learned potential PET-MAD, 64 runs (167 atoms): 3,027 to 7,310 s each on 4 vCPUs (AMD EPYC, Intel Xeon).", "r²SCAN relaxation, 128 runs (167 atoms): 113 to 884 s each on 16 vCPUs (AMD EPYC, Intel Xeon).", "HSE06 single point, 4 runs (167 atoms): 478 to 940 s each on 16 vCPUs (AMD EPYC, Intel Xeon)."]}